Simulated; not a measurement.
{"formula": "TaCoNiGa", "space_group": "F-43m", "property": "Bader charges", "method": {"name": "r²SCAN, with Bader's analysis of the density", "program": "our DFT code", "known_error": "In our tests on over 100 crystals, our DFT code's and VASP's mean charges of an element differed by 0.01 e in the median, and by about 0.3 e at most, in perchlorates, where our DFT code's match a calculation with all the electrons."}, "notes": ["A Bader charge is not an oxidation state: in a salt it's usually smaller, and in an alloy it also counts how the atoms share the space.", "Our own script averages the atoms' charges, and gives any maximum of the density on a bond between two like atoms of a non-metal or metalloid to those atoms.", "Electrons between the atoms, as in an electride, count as an atom's unless the density has a maximum there.", "The values leave out spin–orbit coupling.", "The remaining notes are on the crystal's structure and ground state.", "r²SCAN puts the magnetic metals Cr, Fe and Co too low in energy beside many of their compounds, so one that has been made can seem unstable, most of all where that element is among its competing phases.", "r²SCAN can give a metal moments that are too large, or that the real one lacks, and can choose the wrong order."], "caution": "The crystal's structure or ground state is in some doubt; see the notes after the results.", "structure": {"cell": {"a": 5.933}, "sites": [["Ta", "4a", 0, 0, 0], ["Co", "4c", 0.25, 0.25, 0.25], ["Ni", "4d", 0.75, 0.75, 0.75], ["Ga", "4b", 0.5, 0.5, 0.5]], "relaxed_in": "r²SCAN", "starting_structure": "a calculated one from the Open Quantum Materials Database"}, "values": {"mean_charges_e": {"Ta": 1.17, "Co": -0.56, "Ni": -0.65, "Ga": 0.05}, "mean_basin_volumes_Å3": {"Ta": 13.6, "Co": 12.9, "Ni": 12.8, "Ga": 12.9}}, "ground_state": {"method": "r²SCAN", "program": "our DFT code", "energy_above_hull_meV_per_atom": 69, "magnetic_order": "antiferromagnetic"}, "notes_on_the_results": {"notes": ["The remaining notes are on the crystal's structure and ground state.", "In its magnetic order, a distortion strains the crystal by up to 0.5% and shifts atoms by up to 0.03 Å, which is averaged out in the structure that is given."]}, "run_times": {"this_property": ["Our DFT code, r²SCAN single point with Bader charges (8 atoms, 864 k-points, spin-polarised): 93 s on 4 vCPUs (AMD EPYC)."]}}